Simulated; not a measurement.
{"formula": "CsGaS2", "space_group": "C2/c", "property": "dielectric response", "method": {"name": "r²SCAN perturbation theory for the field, and r²SCAN+rVV10 finite displacements for the vibrations, at 0 K", "program": "dft", "known_error": "In our tests against measurements, in r²SCAN, electronic permittivities of main-group and closed-shell compounds were typically 4% too high (65 crystals), and static ones under 20 were 4% off (85, mostly measured at room temperature)."}, "notes": ["The indices and the reflectance, at normal incidence, hold well below the gap and above the vibrations, and the polarisability is by Clausius and Mossotti's relation. A single permittivity is a mean over directions, and the single index and the reflectance follow from the mean electronic permittivity. The principal indices are listed lowest first, and the birefringence is their spread.", "Tensors have x along a and y in the plane of a and b, and a Born tensor is that of the atom at its site's listed position, with a row for each direction of the field.", "The listed frequencies are harmonic, at Γ and transverse, with each degenerate set given once. Stability away from Γ wasn't calculated.", "The remaining notes are on the crystal's structure and ground state.", "A real form can lie above another if it is made at high pressure or temperature. DFT can also misrank two forms, as r²SCAN puts rutile above anatase, and hcp Co above bcc.", "The gap in r²SCAN+rVV10 is typically 20 to 30% too narrow, by our tests."], "structure": {"cell": {"a": 7.338, "b": 12.148, "c": 5.9, "beta": 113.45}, "sites": [["Cs", "4e", 0, 0.1443, 0.25], ["Ga", "4e", 0, 0.5033, 0.25], ["S", "8f", 0.1829, 0.3983, 0.0956]], "relaxed_in": "r²SCAN+rVV10", "starting_structure": "a measured one from the Crystallography Open Database"}, "values": {"static_permittivity": 7.19, "electronic_permittivity": 3.66, "ionic_permittivity": 3.52, "refractive_index": 1.91, "principal_refractive_indices": [1.831, 1.848, 2.056], "birefringence": 0.225, "reflectance_below_the_gap": 0.098, "electronic_polarisability_Å3_per_formula_unit": 13.5, "static_permittivity_tensor": [[6.99, 0, -0.83], [0, 5.73, 0], [-0.83, 0, 8.84]], "electronic_permittivity_tensor": [[3.55, 0, -0.31], [0, 3.35, 0], [-0.31, 0, 4.09]], "born_charges_e": [{"site": "Cs", "mean": 1.35, "tensor": [[1.38, 0, -0.01], [0, 1.38, 0], [-0.05, 0, 1.3]]}, {"site": "Ga", "mean": 2.13, "tensor": [[1.83, 0, -0.7], [0, 1.33, 0], [-0.66, 0, 3.22]]}, {"site": "S", "mean": -1.74, "tensor": [[-1.6, 0.34, 0.36], [0.3, -1.35, 0.24], [0.35, 0.25, -2.26]]}], "infrared_active_frequencies_cm-1": [60, 70, 73, 161, 164, 283, 308, 353, 360], "permittivity_that_each_adds": [0.79, 0.8, 0.58, 0.08, 0.08, 0.9, 0.0, 0.16, 0.13], "other_optical_frequencies_cm-1": [38, 51, 58, 86, 111, 118, 146, 221, 291, 291, 352, 393], "highest_polar_longitudinal_frequency_cm-1": 381}, "ground_state": {"method": "r²SCAN+rVV10", "program": "dft", "energy_above_hull_meV_per_atom": 26, "magnetic_order": "none"}, "notes_on_the_results": {"notes": ["Of the 3.52 that the ions add to the mean permittivity, 0.90 comes from the vibration at 283 cm⁻¹ (kinetic energy 54% S and 46% Ga), 0.80 from that at 70 cm⁻¹ (50% Cs, 26% Ga and 24% S) and 0.79 from that at 60 cm⁻¹ (50% Cs, 27% Ga and 23% S). The polar vibrations' mean frequency, weighted by what each adds and taken over inverse squares, is 83 cm⁻¹.", "The lowest optical vibration's kinetic energy is 82% Cs and 18% S, and the highest one's 66% S and 34% Ga.", "The structure's symmetry forbids piezoelectricity.", "The remaining notes are on the crystal's structure and ground state.", "The crystal lies 26 meV per atom above another structure of this formula, one from OQMD in space group C2/c too but with its atoms arranged differently."]}, "run_times": {"this_property": ["r²SCAN+rVV10 finite-difference Γ-point phonons with their ground state (8 atoms, 36 k-points): 28 s on 16 vCPUs (AMD EPYC).", "r²SCAN DFPT permittivity and Born charges with their ground state (8 atoms, 36 k-points, further k-points of its own for the field's response): 26 s on 4 vCPUs (Intel Xeon 6975P-C).", "Together these used 9.2 vCPU-minutes."]}}